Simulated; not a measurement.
{"material": "amorphous SiO₂/largely crystalline HfO₂ with an oxide layer of 75% Sr and 25% V", "family": "dipole layers between amorphous silica and largely crystalline hafnia", "design": {"dopant": "V", "codopant": "Sr", "share": 75}, "added_cations_1e14_per_cm2": {"Sr": 5.44, "V": 1.81}, "method": "Learned potentials made this structure. NEP89 quenched the two films, and PET-MAD relaxed them, and then, with every mass set to 25 u, melted the middle of the stack at 5000 K, held it at 3200 K for 4.5 ps, cooled it to 1400 K in 9 ps and then to 100 K, and relaxed it. r²SCAN at 500 eV (PAW, Γ point, dipole correction) then relaxed it for up to 12 steps, towards 0.12 eV/Å. Atoms tagged 0 stayed where the potentials put them, and those tagged 2 moved as one body. The undoped stacks' and crystalline oxides' values were calculated beforehand in the DFT code, with the same PAW files. A threshold shift is the vacuum step of a blank, which is the same stack with a layer of HfO₂, less this stack's.", "check_against_measurements": "This method missed its check: for six elements, differences between mean shifts were 0.32 V off, where 0.25 was allowed and predicting no change gives 0.44. That supports a large change's direction, and not its size. The other quantities are unchecked. Measured with Sr alone, in other stacks: the most negative of five caps of unknown dose (Kirsch et al., Applied Physics Letters, 2008), whose shifts were 0.25 to 0.6 V in size (Sivasubramani et al., VLSI Symposium 2007). No measured shift was compared for V.", "limits": "There is no silicon channel, gate metal or fixed charge, and the layer was put at the interface by hand. The potentials have no explicit long-range electrostatics. PET-MAD's energies favour large dipoles more than r²SCAN's do, so it probably exaggerates differences between layers. The slab's free faces can set its gap. The melt's height is fixed by an assumed volume for each oxide, which the added thickness mostly repeats.", "note": "This is one small glass. Its step scatters from glass to glass by 0.6 to 1.2 V, depending on the layer, so only the mean of many is a prediction. A state's shares are as the DFT code divides it among the atoms, and another division would give other shares.", "zero_of_the_shifts": "The blank only adds HfO₂ to HfO₂, which should shift nothing, yet its vacuum step lies 0.26 ± 0.05 V from that of the stack with no layer, for an unknown cause. So the zero of these shifts is unsure by about that much, and those from the blank were mostly more negative than the measured ones.", "threshold_shift_of_all_cells_V": {"mean": -0.966, "standard_error": 0.083, "cells": 128, "mean_from_the_stack_with_no_layer": -0.702}, "r2SCAN": {"vacuum_step_hafnia_less_silica_eV": 0.867, "slab_gap_eV": 2.161, "highest_filled_state_shares": {"O": 0.94, "Si": 0.0, "Hf": 0.04, "Sr": 0.02, "V": 0.0}, "lowest_empty_state_shares": {"O": 0.29, "Si": 0.01, "Hf": 0.01, "Sr": 0.01, "V": 0.69}, "threshold_shift_V": -2.456, "largest_force_left_eV_per_angstrom": 0.114, "dopants": {"Sr": {"effective_coordination_number": 4.82, "oxygen_bond_angstrom": 2.533, "share_of_its_oxygens_on_Si": 0.58, "share_of_its_oxygens_on_Hf": 0.42}, "V": {"effective_coordination_number": 3.67, "oxygen_bond_angstrom": 1.698, "share_of_its_oxygens_on_Si": 0.38, "share_of_its_oxygens_on_Hf": 0.38}}, "Si_O_Si_bridges": 43, "oxygens_on_one_Si": 11, "O_O_bonds": 0}, "structure_from_the_learned_potentials": {"cell_angstrom": [10.5, 10.5, 29.0], "elements": "O Si O O Si O O O O O O O Si Si O O Si Si O O Si O O O O O O Si Si O Si Si O Si Si Si O Si O O O Si Si O O O O O Si Si O O Si Si O O O O O O Si O O O O Si O O O O Si O O O O Hf O O Hf O O O O O O O Hf O O O O O O Hf O O O O Hf O O O Hf Hf O O Hf Hf O O O O O O O O Hf O Hf O Hf Hf O Hf O Hf O Hf O Hf Hf O Hf O O Hf O Hf Hf O O Hf O Hf O O Sr Sr O O Sr O O O Sr O V Sr O V O Sr O", "tags": "1110101000100111000001001001111110110001010111110001001000010100101100101222221122111122212121221122121111222111111212221222212121112121222112111111111111111111111", "positions_angstrom": [[2.393, 7.607, 10.116], [1.769, 9.646, 12.904], [10.355, 2.034, 10.387], [10.174, 3.996, 5.05], [5.967, 2.897, 11.062], [6.128, 1.006, 5.528], [6.03, 1.289, 10.239], [4.032, 7.667, 8.151], [0.287, 7.834, 7.366], [8.171, 8.088, 7.715], [2.77, 8.364, 12.623], [9.475, 1.37, 5.441], [5.433, 10.312, 6.422], [3.616, 4.111, 9.348], [9.723, 8.682, 9.743], [8.736, 0.204, 11.318], [9.619, 8.668, 8.115], [2.504, 10.096, 6.684], [2.319, 4.42, 5.428], [2.261, 8.677, 5.881], [0.765, 8.012, 5.821], [6.737, 6.752, 9.786], [1.303, 0.606, 6.311], [10.314, 9.224, 5.21], [8.592, 8.241, 12.098], [5.412, 8.695, 6.104], [7.575, 3.194, 5.352], [0.946, 2.769, 16.396], [3.506, 7.884, 11.311], [4.776, 3.168, 9.871], [7.873, 8.042, 13.592], [8.767, 1.616, 10.492], [10.211, 4.453, 9.695], [4.936, 7.294, 6.847], [5.541, 5.953, 10.617], [0.664, 3.454, 10.583], [6.409, 2.52, 7.654], [6.594, 1.3, 8.715], [6.242, 6.45, 7.294], [2.208, 3.54, 10.007], [8.523, 5.543, 8.274], [9.529, 9.29, 11.254], [10.264, 0.127, 6.095], [8.198, 1.3, 9.014], [0.624, 3.907, 12.096], [0.296, 6.775, 13.802], [4.823, 7.0, 11.682], [6.614, 9.076, 13.829], [9.132, 2.937, 5.758], [0.816, 5.0, 5.682], [6.099, 10.469, 7.905], [0.486, 9.477, 11.912], [6.217, 2.586, 6.029], [9.75, 4.507, 8.147], [0.421, 7.521, 16.383], [9.269, 3.171, 7.362], [0.504, 5.069, 7.28], [4.152, 6.164, 5.97], [0.719, 6.55, 5.118], [4.131, 9.174, 10.4], [3.755, 4.588, 6.201], [4.178, 5.563, 9.823], [2.544, 9.824, 8.276], [3.454, 4.271, 7.765], [2.608, 0.488, 12.766], [7.463, 6.754, 8.287], [6.256, 4.66, 11.276], [7.799, 2.771, 11.188], [3.888, 0.28, 6.281], [4.923, 3.544, 5.702], [3.214, 8.633, 9.114], [9.679, 10.195, 7.558], [4.056, 0.678, 20.261], [2.889, 2.463, 21.93], [0.163, 2.455, 22.125], [4.293, 7.704, 22.42], [2.921, 0.706, 23.881], [8.173, 0.707, 23.882], [10.493, 4.323, 18.574], [3.953, 9.499, 18.232], [0.157, 5.951, 22.129], [8.167, 4.206, 23.896], [3.935, 6.04, 18.314], [4.041, 4.199, 20.197], [10.36, 3.971, 16.427], [5.496, 0.143, 16.293], [9.54, 4.202, 22.421], [2.917, 4.203, 23.891], [0.482, 0.7, 23.94], [1.217, 9.4, 14.427], [2.88, 5.949, 21.933], [6.491, 5.993, 18.297], [8.13, 5.949, 21.935], [7.877, 5.941, 19.83], [8.14, 2.465, 21.935], [0.164, 9.45, 22.121], [6.796, 0.716, 20.092], [4.035, 7.762, 20.263], [1.631, 2.454, 23.513], [8.17, 7.702, 23.886], [1.528, 0.858, 19.717], [5.728, 7.709, 23.95], [5.34, 7.695, 18.631], [10.42, 0.558, 18.494], [1.475, 4.205, 20.085], [9.312, 7.685, 20.24], [4.293, 4.206, 22.42], [6.882, 2.457, 23.517], [5.41, 9.454, 22.128], [6.754, 7.667, 20.144], [9.301, 0.6, 20.275], [1.27, 5.956, 18.252], [9.246, 9.395, 18.272], [8.925, 8.552, 14.746], [6.484, 9.409, 18.401], [0.478, 7.703, 23.945], [5.344, 4.085, 18.417], [5.733, 0.706, 23.943], [9.545, 7.7, 22.417], [5.726, 4.206, 23.949], [7.901, 9.412, 19.846], [4.299, 0.707, 22.416], [2.918, 7.702, 23.888], [6.877, 5.955, 23.52], [5.414, 2.458, 22.128], [7.929, 2.452, 19.808], [5.406, 5.957, 22.134], [2.658, 9.498, 19.772], [2.887, 9.453, 21.932], [2.624, 5.962, 19.838], [0.085, 7.7, 18.542], [6.801, 4.17, 19.966], [1.63, 9.45, 23.513], [1.512, 7.742, 20.016], [8.139, 9.453, 21.933], [2.704, 2.556, 19.755], [0.476, 4.201, 23.947], [9.55, 0.702, 22.415], [6.88, 9.454, 23.515], [6.599, 2.384, 18.204], [4.067, 9.184, 14.723], [1.626, 5.95, 23.517], [9.187, 5.984, 18.226], [5.413, 0.685, 18.59], [1.653, 3.113, 17.886], [1.274, 9.428, 18.154], [7.326, 5.604, 16.101], [5.124, 0.054, 12.28], [2.098, 2.93, 15.27], [0.506, 1.205, 16.582], [2.743, 2.844, 12.993], [4.076, 2.327, 18.275], [5.195, 2.448, 12.401], [9.477, 2.433, 18.49], [2.868, 5.215, 16.351], [5.217, 4.457, 16.485], [0.103, 8.018, 14.833], [8.817, 5.168, 12.026], [7.606, 6.478, 13.748], [5.561, 9.196, 15.408], [9.28, 4.283, 20.278], [2.675, 0.017, 16.256], [5.686, 7.805, 16.385]]}, "structure_after_r2SCAN": {"cell_angstrom": [10.5, 10.5, 29.0], "elements": "O Si O O Si O O O O O O O Si Si O O Si Si O O Si O O O O O O Si Si O Si Si O Si Si Si O Si O O O Si Si O O O O O Si Si O O Si Si O O O O O O Si O O O O Si O O O O Si O O O O Hf O O Hf O O O O O O O Hf O O O O O O Hf O O O O Hf O O O Hf Hf O O Hf Hf O O O O O O O O Hf O Hf O Hf Hf O Hf O Hf O Hf O Hf Hf O Hf O O Hf O Hf Hf O O Hf O Hf O O Sr Sr O O Sr O O O Sr O V Sr O V O Sr O", "tags": "1110101000100111000001001001111110110001010111110001001000010100101100101222221122111122212121221122121111222111111212221222212121112121222112111111111111111111111", "positions_angstrom": [[2.443, 7.635, 10.153], [1.893, 9.708, 12.892], [10.398, 2.041, 10.312], [10.174, 3.996, 5.05], [6.049, 2.92, 11.061], [6.128, 1.006, 5.528], [6.052, 1.292, 10.235], [4.032, 7.667, 8.151], [0.287, 7.834, 7.366], [8.171, 8.088, 7.715], [2.903, 8.417, 12.645], [9.475, 1.37, 5.441], [5.433, 10.312, 6.422], [3.67, 4.12, 9.348], [9.792, 8.688, 9.727], [8.838, 0.21, 11.282], [9.619, 8.668, 8.115], [2.504, 10.096, 6.684], [2.319, 4.42, 5.428], [2.261, 8.677, 5.881], [0.765, 8.012, 5.821], [6.747, 6.796, 9.773], [1.303, 0.606, 6.311], [10.314, 9.224, 5.21], [8.809, 8.252, 12.112], [5.412, 8.695, 6.104], [7.575, 3.194, 5.352], [1.338, 2.823, 16.409], [3.591, 7.911, 11.32], [4.844, 3.188, 9.861], [8.073, 8.096, 13.595], [8.814, 1.613, 10.447], [10.251, 4.46, 9.68], [4.936, 7.294, 6.847], [5.6, 5.958, 10.626], [0.714, 3.447, 10.548], [6.409, 2.52, 7.654], [6.594, 1.3, 8.715], [6.242, 6.45, 7.294], [2.261, 3.551, 9.986], [8.523, 5.543, 8.274], [9.673, 9.321, 11.237], [10.264, 0.127, 6.095], [8.205, 1.282, 8.984], [0.698, 3.883, 12.066], [0.408, 6.77, 13.787], [4.875, 6.988, 11.696], [6.87, 9.19, 13.775], [9.132, 2.937, 5.758], [0.816, 5.0, 5.682], [6.099, 10.469, 7.905], [0.65, 9.548, 11.837], [6.217, 2.586, 6.029], [9.75, 4.507, 8.147], [0.677, 7.558, 16.367], [9.269, 3.171, 7.362], [0.504, 5.069, 7.28], [4.152, 6.164, 5.97], [0.719, 6.55, 5.118], [4.214, 9.176, 10.376], [3.755, 4.588, 6.201], [4.232, 5.572, 9.822], [2.544, 9.824, 8.276], [3.454, 4.271, 7.765], [2.74, 0.536, 12.713], [7.463, 6.754, 8.287], [6.328, 4.67, 11.257], [7.853, 2.766, 11.135], [3.888, 0.28, 6.281], [4.923, 3.544, 5.702], [3.244, 8.649, 9.128], [9.679, 10.195, 7.558], [4.495, 0.738, 20.275], [3.343, 2.536, 21.947], [0.617, 2.527, 22.141], [4.747, 7.777, 22.437], [3.375, 0.778, 23.898], [8.627, 0.779, 23.898], [10.92, 4.4, 18.577], [4.37, 9.569, 18.241], [0.611, 6.024, 22.146], [8.621, 4.278, 23.912], [4.362, 6.134, 18.323], [4.48, 4.279, 20.196], [10.766, 4.033, 16.419], [5.896, 0.227, 16.275], [9.994, 4.274, 22.437], [3.371, 4.276, 23.907], [0.936, 0.772, 23.956], [1.348, 9.449, 14.405], [3.334, 6.021, 21.95], [6.914, 6.077, 18.324], [8.584, 6.022, 21.951], [8.314, 6.016, 19.858], [8.594, 2.538, 21.951], [0.617, 9.522, 22.138], [7.233, 0.784, 20.121], [4.466, 7.842, 20.273], [2.084, 2.526, 23.529], [8.624, 7.775, 23.902], [1.977, 0.927, 19.692], [6.182, 7.782, 23.967], [5.758, 7.776, 18.666], [10.837, 0.615, 18.518], [1.91, 4.272, 20.074], [9.746, 7.75, 20.254], [4.747, 4.278, 22.436], [7.336, 2.53, 23.534], [5.863, 9.526, 22.145], [7.18, 7.746, 20.162], [9.742, 0.672, 20.285], [1.702, 6.039, 18.246], [9.663, 9.46, 18.291], [9.111, 8.536, 14.794], [6.908, 9.486, 18.406], [0.932, 7.775, 23.962], [5.798, 4.143, 18.463], [6.187, 0.778, 23.959], [9.999, 7.773, 22.434], [6.18, 4.278, 23.966], [8.324, 9.484, 19.868], [4.753, 0.78, 22.433], [3.372, 7.775, 23.904], [7.331, 6.027, 23.537], [5.868, 2.531, 22.144], [8.379, 2.52, 19.835], [5.86, 6.03, 22.15], [3.089, 9.562, 19.797], [3.341, 9.525, 21.948], [3.058, 6.037, 19.852], [0.505, 7.762, 18.583], [7.242, 4.242, 19.991], [2.083, 9.522, 23.529], [1.942, 7.808, 20.04], [8.593, 9.525, 21.95], [3.14, 2.629, 19.78], [0.929, 4.274, 23.963], [10.004, 0.774, 22.432], [7.334, 9.527, 23.531], [7.043, 2.445, 18.234], [4.369, 9.355, 14.688], [2.08, 6.022, 23.533], [9.613, 6.051, 18.243], [5.846, 0.759, 18.639], [2.09, 3.185, 17.861], [1.693, 9.474, 18.158], [7.673, 5.74, 16.128], [5.22, 0.072, 12.344], [2.473, 2.952, 15.257], [0.891, 1.262, 16.59], [2.87, 2.899, 12.971], [4.509, 2.4, 18.295], [5.298, 2.475, 12.409], [9.925, 2.499, 18.516], [3.33, 5.188, 16.389], [5.663, 4.513, 16.521], [0.297, 8.023, 14.838], [9.112, 5.265, 12.211], [7.743, 6.543, 13.73], [5.875, 9.302, 15.396], [9.724, 4.358, 20.282], [3.029, 0.078, 16.324], [6.018, 7.907, 16.355]]}, "run_times": ["melt and quench of 2 cells with the learned potential PET-MAD, 64 runs (163 atoms): 2,560 to 5,248 s each on 4 vCPUs (AMD EPYC, Intel Xeon).", "r²SCAN relaxation, 128 runs (163 atoms): 107 to 1,574 s each on 16 vCPUs (AMD EPYC, Intel Xeon).", "HSE06 single point, 4 runs (163 atoms): 439 to 1,027 s each on 16 vCPUs (AMD EPYC, Intel Xeon)."]}